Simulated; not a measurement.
{"formula": "FrIrCl6", "space_group": "R-3m", "property": "plasma frequency and Fermi velocity", "method": {"name": "r²SCAN+rVV10", "program": "The DFT code and BoltzTraP2 26.3.1", "known_error": "In our tests on 28 metals, its plasma frequencies missed the measured ones by 13% in the median and were mostly too high, most of all in the magnets Fe and FeSn, at 1.7 and 2.6 times the measured."}, "notes": ["BoltzTraP2 interpolated the bands from 288 irreducible k-points. The sums over the Fermi surface are at 300 K, without spin–orbit coupling. The plasma frequency is Drude's, unscreened. All electrons are taken to have one mean free path λ, which isn't calculated. Correlations that make electrons heavier are left out.", "These are the figures of the magnetic order that is given, and can change much with that order.", "The remaining notes are on the crystal's structure and ground state.", "Nearly all the compounds of Fr from which the hull is built are copies of like elements' compounds, so a missing competing phase is likelier than usual.", "Without a U, r²SCAN+rVV10 can turn an insulating oxide or halide with moments into a metal.", "The magnetic orders were compared without spin–orbit coupling, which is strong on Ir, and can change which is lowest.", "r²SCAN+rVV10 can give a metal moments that are too large, or that the real one lacks, and can choose the wrong order."], "caution": "The crystal's structure or ground state is in some doubt; see the notes after the results.", "structure": {"cell": {"a": 6.703, "c": 18.034}, "sites": [["Fr", "3a", 0, 0, 0], ["Ir", "3b", 0, 0, 0.5], ["Cl", "18h", 0.1625, 0.8375, 0.427]], "relaxed_in": "r²SCAN+rVV10", "starting_structure": "a guess, made by putting other elements into another crystal's structure, with its cell estimated from like compounds, by learned potentials and a fit to DFT's volumes"}, "values": {"plasma_frequency_eV": 1.15, "rms_fermi_velocity_1e5_m_per_s": 1.68, "resistivity_times_mean_free_path_1e-16_ohm_m2": 66.3, "lowest_plasma_frequency_eV": 0.67, "highest_plasma_frequency_eV": 1.33, "resistivity_times_mean_free_path_along_best_axis_1e-16_ohm_m2": 50.2, "resistivity_times_mean_free_path_along_worst_axis_1e-16_ohm_m2": 185, "spin_polarisation_of_current_percent": -100}, "ground_state": {"method": "r²SCAN+rVV10", "program": "dft", "energy_above_hull_meV_per_atom": 33, "magnetic_order": "ferromagnetic"}, "notes_on_the_results": {"notes": ["The plasma frequency is 1.33 eV in the ab plane and 0.67 along c, with a root mean square of 1.15.", "The resistivity times λ is 50.2 × 10⁻¹⁶ Ω m² in the ab plane and 185 along c, with a harmonic mean of 66.3.", "The mean plasma frequency is 0.00 eV for the majority spin and 1.15 eV for the minority spin, which add in squares. In these sums the two spins have 0.00 and 0.53 states per eV and atom. With one relaxation time, the current's spin polarisation is 100%, in favour of the minority spin.", "The remaining notes are on the crystal's structure and ground state.", "The Ir ions lie on a symmetry axis and, by a rough count from the net moment, may have their d level partly filled. Uniform strains that split it led to no clearly lower state, but no run started from a Jahn–Teller distortion that alternates from ion to ion. So r²SCAN+rVV10 could have missed a gap that needs such a distortion, or an order of the orbitals or charges.", "Spin–orbit coupling takes the ground state's density of states at the Fermi level from 0.53 to 0.39 per eV per atom.", "By the formula's charges, its Ir has four 5d electrons, and in an octahedron spin–orbit coupling usually leaves such an ion with no moment (J = 0). So the real crystal may well have no moments on Ir, and no order of them. In our tests K₂OsBr₆ and Ba₂YIrO₆ kept their moments even with the coupling, though both are really non-magnetic (Warzanowski et al., doi:10.1103/PhysRevB.108.125120, 2023; and Hammerath et al., arXiv:1707.06027, 2017)."]}, "run_times": {"this_property": ["r²SCAN+rVV10 single point with band energies, 5 runs (8 atoms, 8×8×8 k-mesh, spin-polarised): from 32 s (bands at 44 k-points) to 83 s (bands at 320 k-points) on 16 vCPUs (Intel Xeon), summing to 4.6 min.", "BoltzTraP2, band interpolation and Boltzmann transport, 3 runs (8 atoms, 7 bands): from 3 s (44 irreducible k-points) to 3 s (288 irreducible k-points) on 4 vCPUs (Intel Xeon), summing to 9 s.", "Together these used 74 vCPU-minutes."]}}